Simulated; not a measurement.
{"formula": "V3Sb2", "space_group": "C2/m", "property": "phonon-limited electrical resistivity", "method": {"name": "An attempt at harmonic phonons and their coupling to each spin's electrons by linear response in PBEsol, without spin–orbit coupling", "program": "dft", "known_error": "It leaves out magnons and disorder of the spins, and in our tests it gave 0.24 to 0.79 times the measured resistivities of seven magnets that are ordered at 300 K, and Fe's current a polarisation of 21%, against 77% measured in a film (arXiv:2412.20531)."}, "notes": ["It's in PBEsol since we don't run r²SCAN's linear response on magnets.", "The remaining notes are on the crystal's structure and ground state.", "A non-collinear magnetic order, of which none was calculated, may be lower.", "r²SCAN can give a metal moments that are too large, or that the real one lacks, and can choose the wrong order.", "r²SCAN's large moments on V made several metals' volumes over 5% too large in our tests."], "caution": "The crystal's structure or ground state is in some doubt; see the notes after the results.", "structure": {"cell": {"a": 9.501, "b": 5.849, "c": 7.317, "beta": 112.95}, "sites": [["V", "4i", 0.0916, 0, 0.3485], ["V", "8j", 0.1462, 0.2472, 0.6767], ["Sb", "4i", 0.1646, 0, 0.0071], ["Sb", "4i", 0.3928, 0, 0.6665]], "relaxed_in": "r²SCAN", "starting_structure": "a calculated one from the Materials Project"}, "values": {"resistivity_300K_microohm_cm": null}, "ground_state": {"method": "r²SCAN", "program": "dft", "energy_above_hull_meV_per_atom": 36, "magnetic_order": "ferrimagnetic"}, "notes_on_the_results": {"notes": ["No value is given. PBEsol loses its moments, so the response would be of another state than the ground state's. Either state may be the real one.", "The remaining notes are on the crystal's structure and ground state.", "The crystal's relaxation began in space group R-3m with 10 atoms in the primitive cell, and didn't keep that symmetry.", "Learned potentials relaxed some other structures of this formula and put them higher, and DFT didn't calculate them, so one may still be lower."]}, "run_times": {"this_property": ["PBEsol single point, 2 runs (10 atoms): 18 s (48 k-points, spin-polarised) and 33 s (567 k-points) on 4 vCPUs (AMD EPYC).", "PBEsol single point (10 atoms, 567 k-points, spin-polarised): 18 s on 16 vCPUs (AMD EPYC).", "PBEsol relaxation (10 atoms, 240 k-points, 9 steps): 14 s on 16 vCPUs (AMD EPYC).", "Together these used 12 vCPU-minutes."]}}